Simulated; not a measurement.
{"material": "amorphous SiO₂/largely crystalline HfO₂ with an oxide layer of 75% Li and 25% Sr", "family": "dipole layers between amorphous silica and largely crystalline hafnia", "design": {"dopant": "Sr", "codopant": "Li", "share": 75}, "added_cations_1e14_per_cm2": {"Li": 5.44, "Sr": 1.81}, "method": "Learned potentials made this structure. NEP89 quenched the two films, and PET-MAD relaxed them, and then, with every mass set to 25 u, melted the middle of the stack at 5000 K, held it at 3200 K for 4.5 ps, cooled it to 1400 K in 9 ps and then to 100 K, and relaxed it. r²SCAN at 500 eV (PAW, Γ point, dipole correction) then relaxed it for up to 12 steps, towards 0.12 eV/Å. Atoms tagged 0 stayed where the potentials put them, and those tagged 2 moved as one body. The undoped stacks' and crystalline oxides' values were calculated beforehand in the DFT code, with the same PAW files. A threshold shift is the vacuum step of a blank, which is the same stack with a layer of HfO₂, less this stack's.", "check_against_measurements": "This method missed its check: for six elements, differences between mean shifts were 0.32 V off, where 0.25 was allowed and predicting no change gives 0.44. That supports a large change's direction, and not its size. The other quantities are unchecked. No measured shift was compared for Li. Measured with Sr alone, in other stacks: the most negative of five caps of unknown dose (Kirsch et al., Applied Physics Letters, 2008), whose shifts were 0.25 to 0.6 V in size (Sivasubramani et al., VLSI Symposium 2007).", "limits": "There is no silicon channel, gate metal or fixed charge, and the layer was put at the interface by hand. The potentials have no explicit long-range electrostatics. PET-MAD's energies favour large dipoles more than r²SCAN's do, so it probably exaggerates differences between layers. The slab's free faces can set its gap. The melt's height is fixed by an assumed volume for each oxide, which the added thickness mostly repeats.", "note": "This is one small glass. Its step scatters from glass to glass by 0.6 to 1.2 V, depending on the layer, so only the mean of many is a prediction. A state's shares are as the DFT code divides it among the atoms, and another division would give other shares.", "zero_of_the_shifts": "The blank only adds HfO₂ to HfO₂, which should shift nothing, yet its vacuum step lies 0.26 ± 0.05 V from that of the stack with no layer, for an unknown cause. So the zero of these shifts is unsure by about that much, and those from the blank were mostly more negative than the measured ones.", "threshold_shift_of_all_cells_V": {"mean": -1.035, "standard_error": 0.076, "cells": 128, "mean_from_the_stack_with_no_layer": -0.77}, "r2SCAN": {"vacuum_step_hafnia_less_silica_eV": 1.117, "slab_gap_eV": 2.984, "highest_filled_state_shares": {"Si": 0.0, "O": 0.95, "Hf": 0.05, "Li": 0.0, "Sr": 0.0}, "lowest_empty_state_shares": {"Si": 0.33, "O": 0.65, "Hf": 0.0, "Li": 0.02, "Sr": 0.0}, "threshold_shift_V": -2.59, "largest_force_left_eV_per_angstrom": 0.051, "dopants": {"Li": {"effective_coordination_number": 2.58, "oxygen_bond_angstrom": 1.911, "share_of_its_oxygens_on_Si": 0.57, "share_of_its_oxygens_on_Hf": 0.64}, "Sr": {"effective_coordination_number": 5.01, "oxygen_bond_angstrom": 2.509, "share_of_its_oxygens_on_Si": 0.44, "share_of_its_oxygens_on_Hf": 0.67}}, "Si_O_Si_bridges": 41, "oxygens_on_one_Si": 13, "O_O_bonds": 0}, "structure_from_the_learned_potentials": {"cell_angstrom": [10.5, 10.5, 28.0], "elements": "Si Si O O O O O Si O O Si O O O Si O O O Si O O Si Si O O O O Si O O O O Si O Si O Si O Si O O O O O Si O Si Si Si O O Si Si O O O O O O Si O O O O O Si O Si Si O Si O O O O Hf O Hf Hf Hf O O O O O O Hf Hf Hf O O O Hf Hf Hf O O O O O Hf O O O O Hf Hf O O Hf O Hf O O O Hf Hf O O O Hf Hf O O Hf O Hf Hf O Hf O Hf O O O O O O O O O O O O Li Li Li Li O Sr Li O Sr Li O O O", "tags": "0001110101000000110010010001101100011110110111111000000001011011000101102221221221121121121221121121222211112222121212121211112221221111111122221111111111111", "positions_angstrom": [[7.484, 8.54, 6.296], [7.099, 0.85, 6.285], [1.597, 6.34, 5.954], [2.219, 7.58, 12.668], [7.542, 4.748, 12.167], [8.155, 8.406, 10.844], [4.735, 9.194, 8.963], [1.64, 7.846, 11.197], [6.748, 2.186, 5.418], [9.479, 0.024, 11.947], [2.865, 2.581, 6.421], [6.34, 3.605, 7.529], [8.898, 7.745, 6.343], [1.711, 3.65, 5.984], [1.023, 4.974, 6.596], [5.766, 0.5, 7.185], [5.376, 5.318, 16.633], [7.97, 3.308, 9.812], [5.43, 6.338, 6.06], [4.28, 2.982, 5.781], [5.92, 2.732, 11.137], [6.027, 9.98, 8.435], [9.657, 0.68, 8.115], [9.647, 2.546, 11.604], [5.428, 6.012, 7.675], [2.886, 7.628, 7.911], [1.308, 4.886, 8.198], [7.835, 2.296, 17.741], [1.457, 6.377, 10.489], [9.919, 5.189, 6.404], [6.618, 0.384, 9.653], [5.733, 0.292, 12.094], [6.574, 5.019, 8.312], [10.076, 2.051, 8.909], [5.82, 3.424, 5.988], [4.23, 1.184, 9.987], [5.698, 1.168, 10.766], [2.587, 4.245, 13.638], [2.821, 7.592, 14.228], [6.456, 7.503, 5.63], [2.363, 2.934, 10.724], [10.119, 4.619, 10.012], [7.07, 8.876, 7.844], [9.752, 7.913, 14.552], [6.962, 3.996, 10.926], [6.248, 5.094, 9.885], [6.523, 0.292, 13.559], [9.352, 1.416, 12.776], [9.392, 9.404, 10.778], [3.097, 2.569, 8.021], [2.08, 8.963, 5.825], [1.762, 10.338, 6.655], [2.645, 7.499, 6.306], [8.332, 1.097, 7.305], [2.472, 10.2, 8.099], [7.482, 9.965, 5.485], [10.321, 6.966, 8.354], [2.667, 8.738, 10.334], [4.007, 6.961, 5.617], [0.542, 5.748, 9.318], [10.368, 1.765, 13.985], [2.395, 1.121, 5.9], [9.523, 10.048, 9.264], [7.096, 0.978, 17.085], [0.201, 0.15, 6.985], [9.241, 6.435, 7.233], [7.943, 5.784, 7.925], [9.547, 3.084, 10.082], [3.154, 8.936, 8.833], [0.216, 8.529, 11.146], [3.143, 2.277, 9.586], [5.884, 4.93, 5.332], [5.498, 4.14, 20.651], [5.5, 7.641, 20.645], [8.026, 0.647, 20.846], [0.037, 7.681, 18.539], [8.023, 7.645, 20.842], [4.242, 0.64, 22.229], [5.547, 0.698, 18.39], [9.491, 4.143, 22.241], [2.772, 7.637, 20.836], [4.34, 6.977, 14.284], [2.704, 9.027, 14.947], [0.251, 0.653, 20.647], [6.649, 7.709, 16.701], [8.254, 5.708, 14.986], [4.243, 4.138, 22.234], [1.144, 3.374, 14.801], [2.507, 9.203, 17.046], [5.531, 2.392, 22.608], [9.554, 9.471, 18.355], [0.247, 4.14, 20.658], [9.492, 7.644, 22.229], [7.452, 5.77, 16.716], [1.733, 4.201, 18.103], [3.092, 2.386, 22.663], [1.582, 9.369, 18.975], [0.005, 4.841, 13.949], [0.283, 9.395, 22.592], [9.355, 1.94, 17.998], [1.66, 9.391, 21.124], [0.249, 7.639, 20.647], [2.776, 0.643, 20.838], [3.093, 9.388, 22.65], [6.803, 2.388, 19.072], [0.29, 0.619, 18.472], [5.34, 4.197, 18.412], [9.218, 6.649, 17.341], [8.342, 5.898, 22.662], [9.495, 0.644, 22.232], [5.502, 0.65, 20.649], [1.656, 2.39, 21.137], [5.452, 0.785, 14.636], [5.531, 9.391, 22.596], [4.726, 2.451, 17.61], [6.908, 5.893, 21.134], [4.157, 1.898, 15.629], [8.023, 4.144, 20.854], [1.167, 5.932, 18.996], [3.093, 5.893, 22.66], [5.594, 7.656, 18.431], [6.91, 9.395, 21.133], [1.52, 2.371, 18.953], [6.97, 9.312, 14.017], [3.92, 5.017, 15.096], [1.185, 0.291, 16.731], [4.24, 7.638, 22.224], [1.655, 5.888, 21.136], [8.344, 9.394, 22.66], [10.392, 6.353, 15.48], [0.282, 5.895, 22.608], [6.907, 2.394, 21.139], [3.58, 4.857, 18.548], [6.396, 9.413, 18.962], [3.836, 7.879, 17.752], [4.147, 0.056, 17.118], [6.605, 5.888, 18.919], [0.43, 4.362, 16.515], [7.519, 3.76, 17.152], [4.96, 3.441, 14.668], [8.344, 2.393, 22.668], [5.531, 5.892, 22.601], [0.283, 2.39, 22.611], [2.772, 4.139, 20.852], [8.633, 4.37, 13.674], [1.438, 5.465, 12.893], [5.528, 8.353, 15.135], [3.062, 2.735, 12.698], [2.003, 6.393, 14.964], [7.957, 7.269, 13.049], [1.374, 0.29, 14.774], [0.996, 7.8, 16.83], [8.449, 9.381, 16.155], [7.411, 7.568, 9.466], [7.812, 1.348, 13.368], [2.787, 3.722, 16.244], [2.526, 1.73, 14.514]]}, "structure_after_r2SCAN": {"cell_angstrom": [10.5, 10.5, 28.0], "elements": "Si Si O O O O O Si O O Si O O O Si O O O Si O O Si Si O O O O Si O O O O Si O Si O Si O Si O O O O O Si O Si Si Si O O Si Si O O O O O O Si O O O O O Si O Si Si O Si O O O O Hf O Hf Hf Hf O O O O O O Hf Hf Hf O O O Hf Hf Hf O O O O O Hf O O O O Hf Hf O O Hf O Hf O O O Hf Hf O O O Hf Hf O O Hf O Hf Hf O Hf O Hf O O O O O O O O O O O O Li Li Li Li O Sr Li O Sr Li O O O", "tags": "0001110101000000110010010001101100011110110111111000000001011011000101102221221221121121121221121121222211112222121212121211112221221111111122221111111111111", "positions_angstrom": [[7.484, 8.54, 6.296], [7.099, 0.85, 6.285], [1.597, 6.34, 5.954], [2.046, 7.553, 12.596], [7.438, 4.726, 12.105], [8.048, 8.348, 10.731], [4.735, 9.194, 8.963], [1.56, 7.844, 11.124], [6.748, 2.186, 5.418], [9.338, -0.05, 11.882], [2.865, 2.581, 6.421], [6.34, 3.605, 7.529], [8.898, 7.745, 6.343], [1.711, 3.65, 5.984], [1.023, 4.974, 6.596], [5.766, 0.5, 7.185], [5.087, 5.22, 16.428], [7.913, 3.402, 9.678], [5.43, 6.338, 6.06], [4.28, 2.982, 5.781], [5.901, 2.688, 11.056], [6.027, 9.98, 8.435], [9.657, 0.68, 8.115], [9.393, 2.475, 11.522], [5.428, 6.012, 7.675], [2.886, 7.628, 7.911], [1.308, 4.886, 8.198], [7.474, 2.192, 17.516], [1.45, 6.365, 10.434], [9.919, 5.189, 6.404], [6.611, 0.392, 9.638], [5.517, 0.202, 11.986], [6.574, 5.019, 8.312], [10.076, 2.051, 8.909], [5.82, 3.424, 5.988], [4.186, 1.175, 9.914], [5.624, 1.136, 10.717], [2.314, 4.21, 13.448], [2.618, 7.531, 14.147], [6.456, 7.503, 5.63], [2.217, 2.841, 10.691], [10.097, 4.597, 10.007], [7.07, 8.876, 7.844], [9.498, 7.838, 14.349], [6.889, 3.979, 10.858], [6.162, 5.106, 9.86], [6.266, 0.194, 13.468], [9.107, 1.337, 12.693], [9.284, 9.345, 10.705], [3.097, 2.569, 8.021], [2.08, 8.963, 5.825], [1.762, 10.338, 6.655], [2.645, 7.499, 6.306], [8.332, 1.097, 7.305], [2.472, 10.2, 8.099], [7.482, 9.965, 5.485], [10.321, 6.966, 8.354], [2.633, 8.74, 10.317], [4.007, 6.961, 5.617], [0.513, 5.727, 9.309], [10.084, 1.727, 13.899], [2.395, 1.121, 5.9], [9.456, 10.032, 9.214], [6.742, 0.869, 16.873], [0.201, 0.15, 6.985], [9.241, 6.435, 7.233], [7.943, 5.784, 7.925], [9.465, 3.085, 10.038], [3.154, 8.936, 8.833], [0.133, 8.496, 10.99], [3.063, 2.238, 9.576], [5.884, 4.93, 5.332], [5.093, 4.057, 20.433], [5.095, 7.557, 20.426], [7.62, 0.564, 20.627], [-0.291, 7.612, 18.346], [7.618, 7.562, 20.624], [3.836, 0.557, 22.01], [5.193, 0.605, 18.203], [9.086, 4.06, 22.022], [2.366, 7.554, 20.617], [4.127, 6.907, 14.154], [2.471, 8.979, 14.808], [-0.154, 0.57, 20.429], [6.349, 7.613, 16.516], [7.995, 5.632, 14.833], [3.838, 4.055, 22.016], [0.89, 3.337, 14.604], [2.17, 9.153, 16.873], [5.126, 2.309, 22.39], [9.214, 9.392, 18.168], [-0.158, 4.057, 20.439], [9.086, 7.56, 22.011], [7.165, 5.683, 16.552], [1.409, 4.132, 17.92], [2.687, 2.303, 22.445], [1.236, 9.297, 18.766], [-0.239, 4.82, 13.76], [-0.122, 9.312, 22.373], [8.998, 1.84, 17.759], [1.255, 9.308, 20.906], [-0.156, 7.556, 20.428], [2.37, 0.56, 20.62], [2.688, 9.305, 22.431], [6.455, 2.294, 18.849], [-0.061, 0.554, 18.263], [5.013, 4.103, 18.219], [8.915, 6.572, 17.163], [7.937, 5.815, 22.444], [9.09, 0.561, 22.014], [5.097, 0.567, 20.431], [1.251, 2.307, 20.919], [5.169, 0.691, 14.499], [5.126, 9.308, 22.378], [4.406, 2.379, 17.399], [6.502, 5.81, 20.915], [3.84, 1.81, 15.459], [7.618, 4.06, 20.636], [0.822, 5.854, 18.778], [2.688, 5.81, 22.442], [5.243, 7.559, 18.224], [6.505, 9.312, 20.914], [1.159, 2.288, 18.729], [6.708, 9.212, 13.892], [3.664, 4.931, 14.932], [0.819, 0.213, 16.513], [3.835, 7.555, 22.005], [1.25, 5.804, 20.918], [7.939, 9.311, 22.442], [10.127, 6.299, 15.328], [-0.123, 5.812, 22.39], [6.502, 2.311, 20.921], [3.256, 4.783, 18.317], [6.016, 9.323, 18.74], [3.508, 7.803, 17.5], [3.774, 0.018, 16.929], [6.263, 5.801, 18.708], [0.143, 4.313, 16.31], [7.182, 3.66, 16.928], [4.626, 3.328, 14.41], [7.939, 2.31, 22.449], [5.126, 5.809, 22.382], [-0.122, 2.307, 22.393], [2.367, 4.056, 20.633], [8.441, 4.301, 13.617], [1.211, 5.471, 12.786], [5.268, 8.279, 15.003], [2.973, 2.686, 12.699], [1.775, 6.327, 14.836], [7.706, 7.179, 12.941], [1.063, 0.25, 14.6], [0.67, 7.74, 16.627], [8.163, 9.295, 16.008], [7.18, 7.493, 9.462], [7.565, 1.23, 13.244], [2.495, 3.636, 16.04], [2.241, 1.663, 14.3]]}, "run_times": ["melt and quench of 2 cells with the learned potential PET-MAD, 64 runs (157 atoms): 3,216 to 5,076 s each on 4 vCPUs (AMD EPYC).", "r²SCAN relaxation, 128 runs (157 atoms): 80 to 782 s each on 16 vCPUs (AMD EPYC, Intel Xeon).", "HSE06 single point, 4 runs (157 atoms): 375 to 654 s each on 16 vCPUs (AMD EPYC)."]}